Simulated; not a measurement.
{"material": "A free film of anatase (I4₁/amd) TiO2 with (110) faces, 18 layers of cations thick, at its crystal's own lattice, bare", "series": ["A free film of anatase (I4₁/amd) TiO2 with (110) faces, at its crystal's own lattice, bare. What changes is the thickness."], "method": "Plane-wave PAW DFT in VASP 6.6.1, with static nuclei and a 600 eV cutoff, on a neutral periodic film of Ti18O36 with 14 Å of vacuum and a dipole correction. It was cut from the crystal's r²SCAN+rVV10 structure (indexed on a cell of 3.775, 3.775 and 9.530 Å at 90.0°, 90.0° and 90.0°), with a face of 5.338 × 5.462 Å at 60.7°. Energies are on a 3×3 k-mesh. Levels are on a 2×2 one with Γ, which can miss a band's edge, and so are HSE06's energies, as differences from r²SCAN+rVV10's. One-shot HSE06 is HSE06's energy and levels on r²SCAN+rVV10's orbitals, without self-consistency. There is no vibrational energy, substrate or electrode. The learned potential PET-MAD, with an electrostatic term of ours, relaxed 149 arrangements of a face on 1 cut between the layers of cations, with the inside held, and then 18 whole films. With its steps, r²SCAN+rVV10 relaxed 1 structure. No larger cell was searched, and no other phase unless the film fell into it. Every atom was free, with no symmetry. The other functionals' values are single points on that structure and on its crystal's. By our own marks, a film keeps its phase if at most a twentieth of its middle layers' bonds break, as few are new, and as vectors they lie within 0.35 Å of the crystal's on average. A bond that moves by over 1.2 Å counts as broken.", "known_errors": ["r²SCAN+rVV10's bare surface energies, as means over Wulff shapes, against 17 measured on oxides, nearly all by calorimetry on powders: 28% off on average (our mark is 25%), and 7 are too large in size; the changes between them are 79% off (mark 50%), and 37 of 49 go the right way. This missed our marks. The measurements disagree too: monoclinic ZrO2 has 3.45 J/m² by its heat of solution (Radha et al., 2009), and 1.93 by that of adsorbing water (Drazin and Castro, 2015).", "r²SCAN+rVV10's shifts of the outer atoms, against 18 from diffraction on TiO2, Al2O3, MgO and ZnO: 64% off on average (our mark is 40%), and 12 are too large in size; 16 of 18 have the right sign. This missed our marks.", "The crystals' ionisation energies in HSE06, one-shot or self-consistent, against 9 from photoemission on oxides and GaN: 7% off on average (our mark is 10%), and 3 are too large in size; the changes between them are 71% off (mark 50%), and 24 of 27 go the right way. This missed our marks.", "A search with twice the effort, from another seed, found a lower form, by over 0.02 J/m², in 0 of 40 bare films that keep their phase. The largest gain was 0.00 J/m², or 0% of their mean surface energy.", "The records give the forms so found, but a film with no such start may have missed as much.", "In PBEsol, Quantum ESPRESSO's energies for each area differ from VASP's by 1.1% on average, in 82 of our bare films.", "On average over the 83 of our bare TiO2 films that had both, one-shot HSE06 differs from self-consistent HSE06 by 1.2% in the energy for each area, -0.04 eV (-0.4%) in the ionisation energy and +0.40 eV (+10.1%) in the gap.", "All these functionals put the anatase, brookite and α-PbO₂-type crystals under rutile, but calorimetry has the first two 27 and 7 meV per cation over it (Ranade et al., 2002), so comparisons of TiO2's phases are biased against rutile."], "thickness_at_the_crystal's_density_nm": 2.4, "r²SCAN+rVV10_phase": "Of the 48 bonds that its middle has as cut, it has broken 0, and it has made 0 new. As vectors they lie 0.03 Å from the crystal's. The coordination there is 6.0. So it keeps its phase.", "energies": {"about": "The film's energy over that of its crystal, for the area of its two faces, so it's their mean.", "surface_energy_J_per_m2": {"r²SCAN+rVV10": 1.521, "r²SCAN": 1.331, "PBEsol": 1.196, "LDA": 1.426, "one-shot HSE06": 1.221, "HSE06": 1.232, "spread_as_percent_of_the_main_value": 21}, "the_compound's_usual_phase": "rutile (P4₂/mnm)", "the_film's_energy_over_that_phase's_crystal_meV_per_cation": {"r²SCAN+rVV10": 264.0, "r²SCAN": 192.3, "PBEsol": 147.6, "LDA": 215.6, "one-shot HSE06": 124.9, "HSE06": 125.7}, "its_own_crystal's_part_of_that_meV_per_cation": {"r²SCAN+rVV10": -4.3, "r²SCAN": -42.5, "PBEsol": -63.4, "LDA": -35.8, "one-shot HSE06": -90.5, "HSE06": -91.7}}, "r²SCAN+rVV10_stress": {"about": "The film's stress beyond its crystal's, as the mean of its two faces. It's positive where a face would shrink, and x is along the cell's first axis.", "surface_stress_N_per_m": {"xx": -1.22, "yy": 0.75, "xy": -1.03}}, "levels_eV": {"the_top's_vacuum_over_the_bottom's": {"r²SCAN+rVV10": 0.0, "r²SCAN": 0.0, "PBEsol": 0.0, "LDA": 0.0, "HSE06": 0.0}, "about_the_edges": "Against the vacuum beside each face. The film's own edges are its last filled and first empty levels, wherever in the film they lie. The crystal's edges are those of the bulk, placed by the mean potential at the middle layers' cations, so they leave out surface states and confinement.", "the_film's_own_edges": {"r²SCAN+rVV10": {"top": {"ionisation_energy": 7.26, "electron_affinity": 4.66}, "bottom": {"ionisation_energy": 7.27, "electron_affinity": 4.66}, "gap": 2.6}, "one-shot HSE06": {"top": {"ionisation_energy": 7.96, "electron_affinity": 3.83}, "bottom": {"ionisation_energy": 7.96, "electron_affinity": 3.83}, "gap": 4.13}, "HSE06": {"top": {"ionisation_energy": 7.98, "electron_affinity": 4.24}, "bottom": {"ionisation_energy": 7.99, "electron_affinity": 4.24}, "gap": 3.74}}, "the_crystal's_edges": {"r²SCAN+rVV10": {"top": {"ionisation_energy": 7.3, "electron_affinity": 4.77}, "bottom": {"ionisation_energy": 7.31, "electron_affinity": 4.77}, "gap": 2.53}, "one-shot HSE06": {"top": {"ionisation_energy": 8.0, "electron_affinity": 3.94}, "bottom": {"ionisation_energy": 8.01, "electron_affinity": 3.94}, "gap": 4.06}, "HSE06": {"top": {"ionisation_energy": 8.03, "electron_affinity": 4.36}, "bottom": {"ionisation_energy": 8.04, "electron_affinity": 4.36}, "gap": 3.68}}}, "r²SCAN+rVV10_structure": {"about": "Coordinations are Hoppe's effective ones, with their weighted bond lengths. An anion's charge is Bader's, with its hydrogens'. A face's anions are those down to 1.2 Å under its outer layer of cations.", "space_group_within_0.05_A": "P-1", "its_cut_leaves_two_like_faces": true, "the_crystal": {"coordination": 6.0, "bond_A": 1.945, "bader_charge_e": 2.36, "anions": ["4 O on 3 cations at 1.95 Å, -1.18 e"]}, "layers_of_cations_from_the_top": {"coordination": [4.0, 5.4, 5.9, 5.9, 5.9, 5.9, 6.0, 6.0, 6.0, 6.0, 6.0, 6.0, 5.9, 5.9, 5.9, 5.9, 5.4, 4.0], "bond_A": [1.812, 1.958, 1.93, 1.951, 1.941, 1.947, 1.943, 1.946, 1.945, 1.945, 1.946, 1.943, 1.947, 1.941, 1.951, 1.93, 1.959, 1.812], "bader_charge_e": [2.21, 2.28, 2.35, 2.35, 2.36, 2.35, 2.36, 2.36, 2.36, 2.36, 2.36, 2.36, 2.35, 2.36, 2.35, 2.35, 2.28, 2.21]}, "spacings_between_them_A": [0.777, 1.666, 1.134, 1.471, 1.244, 1.401, 1.285, 1.376, 1.296, 1.376, 1.285, 1.401, 1.244, 1.47, 1.134, 1.665, 0.777], "their_changes_from_the_crystal's_percent": [-41.8, 24.8, -15.0, 10.2, -6.8, 5.0, -3.7, 3.1, -2.9, 3.1, -3.7, 5.0, -6.8, 10.2, -15.0, 24.8, -41.8], "each_face's_anions_and_any_foreign_ones_inside": {"top": ["2 O on 2 cations at 1.85 Å, -1.08 e", "1 O on 3 cations at 1.95 Å, -1.17 e"], "bottom": ["2 O on 2 cations at 1.85 Å, -1.08 e", "1 O on 3 cations at 1.95 Å, -1.17 e"]}, "cell_A": [[5.338, 0.0, 0.0], [2.669, 4.765, 0.0], [0.0, 0.0, 37.2]], "fractional_positions": {"O": "0.6375 0.1213 0.8115; 0.3098 0.8607 0.8042; 0.7747 0.5566 0.7739; 0.3352 0.4047 0.7614; 0.7981 0.9009 0.7348; 0.2054 0.0753 0.7343; 0.7767 0.4144 0.6992; 0.1916 0.5832 0.6943; 0.2916 0.9163 0.6620; 0.7047 0.0855 0.6618; 0.7136 0.5813 0.6264; 0.2975 0.4142 0.6244; 0.2059 0.0817 0.5899; 0.7907 0.9127 0.5897; 0.7884 0.4153 0.5541; 0.2049 0.5827 0.5534; 0.7062 0.0835 0.5180; 0.2900 0.9154 0.5180; 0.7070 0.5827 0.4821; 0.2908 0.4146 0.4820; 0.7920 0.9154 0.4466; 0.2086 0.0828 0.4459; 0.2065 0.5853 0.4103; 0.7912 0.4164 0.4101; 0.6998 0.0837 0.3756; 0.2836 0.9167 0.3736; 0.2925 0.4123 0.3383; 0.7056 0.5815 0.3380; 0.8057 0.9146 0.3058; 0.2206 0.0834 0.3008; 0.7921 0.4227 0.2657; 0.1993 0.5972 0.2652; 0.6612 0.0937 0.2387; 0.2221 0.9416 0.2260; 0.6876 0.6379 0.1959; 0.3603 0.3769 0.1885", "Ti": "0.5157 0.4857 0.7957; 0.5086 0.9879 0.7748; 0.0078 0.4891 0.7301; 0.9972 0.9954 0.6996; 0.4990 0.4985 0.6601; 0.4985 0.9985 0.6266; 0.9999 0.4983 0.5890; 0.9978 0.9987 0.5544; 0.4987 0.4990 0.5174; 0.4982 0.9992 0.4826; 0.9991 0.4994 0.4456; 0.9973 0.9997 0.4111; 0.4986 0.4994 0.3734; 0.4983 0.9992 0.3400; 0.0002 0.5025 0.3004; 0.9894 0.0089 0.2699; 0.4887 0.5104 0.2252; 0.4812 0.0128 0.2043"}}, "run_times": ["a crystal's r²SCAN+rVV10 relaxation in VASP, with steps from PET-MAD, 2 runs (6 atoms): 218 to 370 s each on 8 vCPUs (AMD EPYC, Intel Xeon).", "a search of the faces with the learned potential PET-MAD, 2 runs (54 atoms): 217 to 465 s each on 16 vCPUs (AMD EPYC, Intel Xeon).", "a film's r²SCAN+rVV10 relaxation in VASP, with steps from PET-MAD (54 atoms): 1,518 s on 16 vCPUs (AMD EPYC).", "a film's single points in VASP, in r²SCAN+rVV10, r²SCAN, PBEsol and the LDA, with Bader's charges by critic2 (54 atoms): 2,231 s on 16 vCPUs (AMD EPYC).", "a film's one-shot HSE06 single point in VASP, after one in r²SCAN+rVV10 (54 atoms): 948 s on 16 vCPUs (AMD EPYC).", "a film's HSE06 single point in VASP, after one in r²SCAN+rVV10 (54 atoms): 12,421 s on 32 vCPUs (AMD EPYC).", "a crystal's single points in VASP, in r²SCAN+rVV10, r²SCAN, PBEsol and the LDA, with Bader's charges by critic2, 3 runs (6 atoms): 147 to 302 s each on 8 vCPUs (AMD EPYC).", "a crystal's one-shot HSE06 single point in VASP, after one in r²SCAN+rVV10, 3 runs (6 atoms): 56 to 351 s each on 8 vCPUs (AMD EPYC).", "a crystal's HSE06 single point in VASP, after one in r²SCAN+rVV10 (6 atoms): 639 s on 8 vCPUs (AMD EPYC).", "a crystal's HSE06 single point in VASP, after one in r²SCAN+rVV10 (6 atoms): 1,172 s on 16 vCPUs (AMD EPYC).", "a crystal's HSE06 single point in VASP, after one in r²SCAN+rVV10 (6 atoms): 2,179 s on 32 vCPUs (AMD EPYC)."]}